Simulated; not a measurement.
{"formula": "Ba2PtAg3Sn4", "space_group": "P-4m2", "property": "electric field gradients and quadrupole couplings", "method": {"name": "r²SCAN", "program": "dft", "known_error": "These runs use's own PAW data, which differ from the ground state's."}, "notes": ["The gradients are for atoms at rest. Vzz is the tensor's principal value of largest size. A coupling is the size of eQVzz/h, for the isotope's tabulated quadrupole moment Q (Stone, IAEA, INDC(NDS)-0833, 2021). A site's number counts its element's sites in the structure's order.", "Spin–orbit coupling is left out, which can move the gradients at and beside Pt and Sn. In our tests it moved some heavy elements' by next to nothing, and Bi's in Bi₂Se₃ by over half.", "We haven't compared a gradient at Pt with measurement, so the known error doesn't cover it."], "caution": "Some of these results are doubtful; see the notes after them.", "values": {"sites": {"Ba": {"Vzz_1e21_V_per_m2": -0.95, "asymmetry": 0.02, "isotope": "137Ba", "quadrupole_coupling_size_MHz": 5.42, "highest_NQR_line_MHz": 2.71}, "Pt": {"Vzz_1e21_V_per_m2": 6.59, "asymmetry": 0.0, "Vzz_axis": "along c"}, "Ag1": {"Vzz_1e21_V_per_m2": 1.48, "asymmetry": 0.0}, "Ag2": {"Vzz_1e21_V_per_m2": -0.77, "asymmetry": 0.97}, "Sn1": {"Vzz_1e21_V_per_m2": -18.9, "asymmetry": 0.0}, "Sn2": {"Vzz_1e21_V_per_m2": -18.5, "asymmetry": 0.0}, "Sn3": {"Vzz_1e21_V_per_m2": 1.83, "asymmetry": 0.15}}}, "structure": {"cell": {"a": 4.817, "c": 11.312}, "sites": [["Ba", "2g", 0, 0.5, 0.242], ["Pt", "1a", 0, 0, 0], ["Ag", "1b", 0.5, 0.5, 0], ["Ag", "2g", 0, 0.5, 0.6376], ["Sn", "1c", 0.5, 0.5, 0.5], ["Sn", "1d", 0, 0, 0.5], ["Sn", "2g", 0, 0.5, 0.8851]], "relaxed_in": "r²SCAN", "starting_structure": "a calculated one from the Alexandria database"}, "ground_state": {"method": "r²SCAN", "program": "dft", "energy_above_hull_meV_per_atom": 55, "magnetic_order": "none"}, "notes_on_the_results": {"notes": ["By Löwdin's projections in the DFT code, Pt's d orbitals hold 9.12 electrons, and dxy + dx²−y² − (dxz + dyz)/2 − dz² is −0.04, with z along the axis of Vzz. These counts move charge from anions to cations, so they compare only between sites with like neighbours, and to about 0.03 electron. A positive imbalance makes Vzz more positive, but uneven p orbitals, which aren't counted, often outweigh it.", "The gradient at Pt is what is left of large parts that cancel.", "At Ba, Ag1, Ag2, Sn1, Sn2 and Sn3, a coarser mesh of k-points may change the gradient by up to a quarter, or by 0.04 × 10²¹ V/m² where it is small.", "Where the asymmetry is near 1, Vzz's sign and axis say little."]}, "run_times": {"this_property": ["r²SCAN single point with electric field gradients (10 atoms, 1,440 k-points): 2.6 min on 4 vCPUs (Intel Xeon).", "r²SCAN single point with electric field gradients on a coarser k-mesh as a check (10 atoms, 726 k-points): 2.0 min on 4 vCPUs (Intel Xeon).", "r²SCAN single point (10 atoms, 300 k-points): 47 s on 4 vCPUs (AMD EPYC).", "Together these used 21 vCPU-minutes."]}}